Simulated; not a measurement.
{"formula": "CaIr2Si", "space_group": "I4_1/amd", "property": "Mössbauer parameters", "of": {"nucleus": "193Ir"}, "method": {"name": "r²SCAN", "program": "dft", "known_error": "These runs use the DFT code's usual PAW data, as the ground state did."}, "notes": ["The hyperfine field rests on the calculated magnetic order, leaves out its orbital and dipolar parts, which can be as large, and isn't given as a value. It has hardly been tested at this nucleus, and may be several times off.", "Spin–orbit coupling is left out, which can move the gradients at and beside Ir. In our tests it moved some heavy elements' by next to nothing, and Bi's in Bi₂Se₃ by over half.", "The gradients are those of the magnetic state, whose order, uneven filling of the orbitals or slight distortion can give a site a gradient or an asymmetry that the structure's symmetry forbids.", "A range runs over a site's atoms, which the magnetic state makes differ."], "caution": "The crystal's structure or ground state is in some doubt; see the notes after the results.", "values": {"sites": {"Ir1": {"isomer_shift_mm_per_s": -0.02, "quadrupole_splitting_mm_per_s": 3.01, "Vzz_1e21_V_per_m2": 19.5, "asymmetry": 0.0, "Vzz_axis": "along c", "contact_hyperfine_field_T": null}, "Ir2": {"isomer_shift_mm_per_s": -0.02, "quadrupole_splitting_mm_per_s": 2.28, "Vzz_1e21_V_per_m2": 14.8, "asymmetry": 0.01, "Vzz_axis": "along c", "contact_hyperfine_field_T": null}, "Ir3": {"isomer_shift_mm_per_s": 2.36, "quadrupole_splitting_mm_per_s": {"from": -2.75, "to": -2.49}, "Vzz_1e21_V_per_m2": {"from": -17.8, "to": -16.1}, "asymmetry": {"from": 0.02, "to": 0.08}, "Vzz_axis": "along c (towards a neighbouring Si)", "contact_hyperfine_field_T": null}}, "mean_isomer_shift_mm_per_s": 1.17}, "structure": {"origin_choice": 2, "cell": {"a": 4.161, "c": 33.366}, "sites": [["Ca", "8e", 0, 0.25, 0.0492], ["Ir", "4a", 0, 0.75, 0.125], ["Ir", "4b", 0, 0.25, 0.375], ["Ir", "8e", 0, 0.25, 0.2318], ["Si", "8e", 0, 0.25, 0.1615]], "relaxed_in": "r²SCAN", "starting_structure": "a calculated one, made by putting other elements into a structure from the Materials Project or the Crystallography Open Database and relaxing it with the learned potential PET-OMat"}, "ground_state": {"method": "r²SCAN", "program": "dft", "energy_above_hull_meV_per_atom": 12, "magnetic_order": "ferrimagnetic", "kind_of_order_is_decided_in_this_method": false}, "notes_on_the_results": {"notes": ["The parameters are for atoms at rest. Velocities are for the γ ray of 73 keV. The splitting has the sign of eQVzz, for the ground level's tabulated quadrupole moment Q of +751 mb (Stone, IAEA, INDC(NDS)-0833, 2021). A site's number counts its element's sites in the structure's order.", "At Ir1 the calculation gives a contact hyperfine field of −1.0 T, counted as positive along the crystal's net spin moment.", "At Ir2 the calculation gives a contact hyperfine field of −1.8 to −0.3 T, counted as positive along the crystal's net spin moment.", "At Ir3 the calculation gives a contact hyperfine field of −2.3 to +2.2 T, counted as positive along the crystal's net spin moment.", "By Löwdin's projections in the DFT code, Ir1's d orbitals hold 8.16 electrons, and dxy + dx²−y² − (dxz + dyz)/2 − dz² is −0.28, with z along the axis of Vzz; Ir2's d orbitals hold 8.15 electrons, and dxy + dx²−y² − (dxz + dyz)/2 − dz² is −0.27, with z along the axis of Vzz; Ir3's d orbitals hold 8.06 electrons, and dxy + dx²−y² − (dxz + dyz)/2 − dz² is +0.07, with z along the axis of Vzz. These counts move charge from anions to cations, so they compare only between sites with like neighbours, and to about 0.03 electron. A positive imbalance makes Vzz more positive, but uneven p orbitals, which aren't counted, often outweigh it.", "The isomer shift is against Ir metal, from the density at the nucleus by a straight line that is fitted to the measured shifts of 7 sites. So few sites make the known error itself unsure, and five of them are complex ions, which we calculated in salts of our own choice.", "The remaining notes are on the crystal's structure and ground state.", "The magnetic order is undecided, since the lowest states are too close to rank with confidence. DFT often gives a metal weak moments that the real one lacks, so this one's may not be real."]}, "run_times": {"this_property": ["r²SCAN single point with electric field gradients (32 atoms, 225 k-points, spin-polarised): 5.0 min on 16 vCPUs (Intel Xeon).", "r²SCAN single point with electric field gradients on a coarser k-mesh as a check (32 atoms, 100 k-points, spin-polarised): 65 s on 16 vCPUs (Intel Xeon).", "r²SCAN single point (32 atoms, 196 k-points, spin-polarised): 2.5 min on 16 vCPUs (AMD EPYC).", "Together these used 2.3 vCPU-hours."]}}